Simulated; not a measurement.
{"formula": "Cs2RbKV2O7", "space_group": "C2/m", "property": "effective masses", "method": {"name": "r²SCAN without spin–orbit coupling or phonons, as the bare bands' conductivity masses, averaged over each edge's carriers at 300 K", "program": "The DFT code and BoltzTraP2 26.3.1"}, "notes": ["A carrier's mass is the harmonic mean over directions.", "The distance to the next band is the least at one k-point, among the states within 0.1 eV of the edge.", "A density-of-states mass gives the effective density of states at 300 K, and can lie under the conductivity mass where a band isn't parabolic.", "Values are capped at 50 mₑ. A heavier mass is only rough, and the interpolation's noise can make it far too light.", "Coordinates of k are in the reciprocal axes of the conventional cell.", "The remaining notes are on the crystal's structure and ground state.", "In a chromate or an alkali metal's vanadate, the gap in r²SCAN can be too wide, as four were by 15 to 23% in our tests."], "caution": "Some of these results are doubtful; see the notes after them.", "values": {"electron_mass_mₑ": 4.2, "electron_masses_by_direction_mₑ": {"along b": 3.1, "normal to the bc plane": 3.5, "along c": 9.4}, "electron_density_of_states_mass_mₑ": 3.6, "effective_density_of_conduction_states_at_300_K_per_cm3": 1.7e+20, "conduction_bottom_at": "zone-boundary point k = (1, 0, 0)", "distance_to_the_next_conduction_band_eV": 0.1, "hole_mass_mₑ": 12, "hole_masses_by_direction_mₑ": {"at 4° from a": 6.9, "along b": 13, "at 4° from the normal to the ab plane": "over 50"}, "hole_density_of_states_mass_mₑ": 14, "effective_density_of_valence_states_at_300_K_per_cm3": 1.3e+21, "valence_top_at": "Γ", "distance_to_the_next_valence_band_eV": 0.01}, "structure": {"cell": {"a": 10.714, "b": 6.447, "c": 7.703, "beta": 102.58}, "sites": [["Cs", "4i", 0.3284, 0, 0.7974], ["Rb", "2a", 0, 0, 0], ["K", "2c", 0, 0, 0.5], ["V", "4i", 0.3678, 0, 0.3071], ["O", "2d", 0, 0.5, 0.5], ["O", "4i", 0.2228, 0, 0.3584], ["O", "8j", 0.113, 0.286, 0.8101]], "relaxed_in": "r²SCAN", "starting_structure": "a calculated one from the Open Quantum Materials Database"}, "ground_state": {"method": "r²SCAN", "program": "dft", "energy_above_hull_meV_per_atom": 8, "magnetic_order": "none"}, "notes_on_the_results": {"notes": ["Holes, whose edge lies at Γ: 6.93 mₑ at 4° from a, 12.6 along b and 58 at 4° from the normal to the ab plane, with a harmonic mean of 12.4. Their density-of-states mass, with all bands and valleys, is 13.7 mₑ. At the edge's own wavevector, the next band lies 0.14 eV lower. Among the states within 0.1 eV of the edge, that vertical distance falls to about 0.01 eV."], "on_the_method": {"known_error": "We have no test on bands as narrow as its electrons' and holes', whose masses depend strongly on the functional, and whose real carriers often hop as small polarons."}}, "run_times": {"this_property": ["r²SCAN single point with band energies (13 atoms, 36 k-points, bands at 57 k-points): 24 s on 4 vCPUs (Intel Xeon).", "r²SCAN single point with band energies, 3 runs (13 atoms, 36 k-points): from 16 s (bands at 297 k-points) to 36 s (bands at 320 k-points) on 16 vCPUs (Intel Xeon), summing to 75 s.", "BoltzTraP2, band interpolation and Boltzmann transport (13 atoms, 7 bands, 314 irreducible k-points): 5 s on 4 vCPUs (Intel Xeon).", "Together these used 22 vCPU-minutes."]}}